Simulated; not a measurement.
{"stack_from_the_bottom_up": "Cu(111) | 11 atomic planes of Ta-terminated WC-type TaN(0001) | Cu(111)", "subject": "The electrical resistance and the adhesion of a thin crystalline layer between two conductors, as at the floor of a via in a chip's wiring.", "series": ["Conductors on both sides of 11 atomic planes of Ta-terminated WC-type TaN(0001) (what changes is the conductor, and with it the match of the lattices)", "Films of Ta-terminated WC-type TaN(0001) between two crystals of Cu(111) (what changes is the film's thickness)"], "method": {"structure": "Plane-wave PAW r²SCAN in our DFT code, at 0 K, with a smooth cutoff centred on 510 eV and no spin–orbit coupling. The slab has 73 atoms and 22 Å², with vacuum beyond it and a dipole correction. Its crystals share one plane lattice, at which each bulk was relaxed along the normal. Each lead's outer planes keep that bulk's spacing, and the upper ones move as one block. The rest was relaxed with 36 k-points in the plane and 0.2 eV of Gaussian smearing, without spin.", "search": "The learned potentials PET-MAD-XS and PET-MAD proposed forms, in 360 relaxations and short anneals. Those varied each crystal's translation and twin, and the number of each lead's atoms at its face (by whole formula units), which come from or go to its bulk. 2 of 2 independent searches ended within 0.01 J/m² of PET-MAD's lowest. r²SCAN relaxed 4 forms, and the lowest that kept both leads' crystals whole is given. The faces, their terminations and orientation, and the repeat were chosen, and not searched. The interfaces were kept sharp, so mixing and reaction weren't tried.", "resistance": "Landauer transmission at zero bias between two semi-infinite perfect crystals, from plane-wave PAW DFT in our DFT code, in r²SCAN, PBEsol and LAK (the meta-GGA of Lebeda, Aschebrock and Kümmel), all on one structure. The junction's potential comes from a slab of 113 atoms, with about 15 Å or more of each crystal, k-points that span 38 Å or more, a Gaussian smearing of 0.1 eV and no search for lower electronic states. Each crystal's potential comes from a bulk run of its own. The plane waves fade out smoothly around 510 eV in r²SCAN, 480 eV in PBEsol and 570 eV in LAK. The conductance per area, G, is averaged over the electrons' energies at 300 K, with the atoms at rest, and is summed over 4,644 inequivalent k-points in r²SCAN, which the program refined. With G₁ and G₂ the perfect crystals' ballistic conductances, the specific resistance is 1/G − (1/G₁ + 1/G₂)/2, a formula that takes the arriving electrons' directions to be randomised. 1 fΩ m² is 10⁻¹⁵ Ω m².", "adhesion": "The work of adhesion parts two materials. A bare lead is left with a perfect, pure face, for which any atoms come from or go to its bulk, and a film stays on its other side. The stack has the same layers from both ends, so only its upper side was parted. Each half keeps the stack's plane lattice, and was shaken and relaxed by r²SCAN, with no search for reconstructions. The energies are single points with 80 k-points and 0.15 eV of smearing, extrapolated to none, each with a search for lower electronic states, which tries other magnetic orders in r²SCAN only. PBEsol and RPBE use r²SCAN's structures, scaled evenly to their own mean volume of the two leads."}, "checks_and_errors": {"resistance": "This method missed its lab check. On sharp joins of 27 pairs of elemental metals, the main method differed from the resistances measured in cold, mostly sputtered multilayers by a factor of 1.8 on average, with 16 too high, and several off by over threefold. A magnet counted by a quarter of the sum of its two spins' resistances. Without the 4 pairs that mix most in those samples the mean factor was 1.6. Where two pairs' measurements differ by over 75%, it ordered them rightly 83% of the time. Through a layer of h-BN it was many orders of magnitude under the one measurement, whose transferred sheet may not have been in clean contact. We found no usable measurement for a conducting liner, a residue or a compound's join. As a second code, SIESTA with TBtrans repeated 88 of our smaller junctions in PBEsol, on the same structures and by the same formula. Of those, 53 had a liner or residue, and 81 were drawn at random. It gave no result on 2 more. It hadn't finished 2 more. Our DFT code's whole resistance differed from SIESTA's by a median 1.9%, and by at most 17%.", "adhesion": "Works of adhesion missed our lab check, on 12 similar pairs, nearly all with Cu. Clean cells at 0 K differed from the measurements, most of which were made hot, by 99% of their size on average (10 too high).", "our_tests_of_these_stacks": "In 12 stacks, longer leads with refined k-points moved the resistance by under 4%, but by 9% through graphene. In eight, denser k-points moved the work by under 1%. Relaxing 4 Å more of each lead moved the work by up to 3%, and the resistance by up to 4% in six joins and by 5, 9 and 21% through three crystalline films. In 11 such stacks drawn at random, a search of twice the effort from another seed found a form over 0.01 J/m² lower once, by 0.08 J/m². The match matters more: Mo(001) | TiN(001) | Mo(001) had about three times the resistance and twice the adhesion with Mo[100] along TiN[110], atom for atom, as with their cube axes aligned, at 8:9 cells.", "limits": "The film has no vacancies or grain boundaries, and its atoms are at rest, so it lacks a real film's own resistivity, and its resistance needn't rise with its thickness. A real liner is often amorphous, off its formula or oxidised. A small repeat has no widely spaced misfit dislocations, and fixes the crystals' orientation and strain."}, "layers_in_r²SCAN": {"lower Cu": {"crystal": "fcc", "surface_cells": 4, "principal_strains_in_the_plane_percent": [0.2, 0.2], "strain_along_the_normal_percent": -0.1}, "TaN": {"crystal": "WC type", "surface_cells": 3, "principal_strains_in_the_plane_percent": [-0.4, -0.4], "height_from_its_lowest_atom_to_its_highest_A": 14.46, "mean_and_largest_distance_of_an_atom_from_its_crystal's_site_A": [0.01, 0.03], "least_angle_between_its_closest_rows_of_metal_atoms_and_those_of_the_crystal_below_deg": 30}, "upper Cu": {"crystal": "fcc", "surface_cells": 4, "principal_strains_in_the_plane_percent": [0.2, 0.2], "strain_along_the_normal_percent": -0.1, "least_angle_between_its_closest_rows_of_metal_atoms_and_those_of_the_crystal_below_deg": 30, "orientation": "the lower lead's"}, "atoms_added_to_the_lower_and_the_upper_lead's_perfect_face": [0, 0]}, "resistance": {"by_method": {"r²SCAN": {"specific_resistance_fOhm_m2": 2110, "conductance_per_fOhm_m2": 0.0004732, "perfect_crystal's_ballistic_conductance_per_fOhm_m2": 1.12, "percent_of_channels_reflected": 100, "program's_estimate_of_the_k_sum's_error_in_the_conductance_percent": 1.0}, "PBEsol": {"specific_resistance_fOhm_m2": 1290, "conductance_per_fOhm_m2": 0.0007755, "perfect_crystal's_ballistic_conductance_per_fOhm_m2": 1.11, "percent_of_channels_reflected": 99.9, "program's_estimate_of_the_k_sum's_error_in_the_conductance_percent": 1.0}, "LAK": {"specific_resistance_fOhm_m2": 2730, "conductance_per_fOhm_m2": 0.0003668, "perfect_crystal's_ballistic_conductance_per_fOhm_m2": 1.12, "percent_of_channels_reflected": 100, "program's_estimate_of_the_k_sum's_error_in_the_conductance_percent": 1.0}}, "range_across_methods_as_percent_of_their_mean": 70.4, "what_it_adds_to_a_via_of_10_by_10_nm_in_r²SCAN_ohm": 21100}, "adhesion": {"TaN | upper Cu": {"work_of_adhesion_J_m2": {"r²SCAN": 3.85, "PBEsol": 4.03, "RPBE": 3.15}, "work_functions_of_the_parted_faces_in_r²SCAN_eV": {"lower half": 5.14, "upper half": 4.84}}}, "other_low_forms": [{"r²SCAN_energy_over_the_given_form_J_m2": 0.003, "r²SCAN_specific_resistance_fOhm_m2": 2100, "doubts": ["Some of these results are doubtful; see the notes after them."], "notes_on_the_results": {"doubts": ["In r²SCAN: under 1% of the channels pass, so this is tunnelling, for which the method gives only trends and orders of magnitude."]}}], "bonds_and_charges_in_r²SCAN": {"lower Cu | TaN": {"spacing_of_the_two_first_layers_A": 2.3, "their_ranges_of_heights_A": [0.04, 0.0], "pairs_of_the_two_materials": {"Cu-N": {"shortest_A": 3.83}, "Cu-Ta": {"shortest_A": 2.54, "within_3.32_A": {"per_nm2": 54.0, "mean_A": 2.9}}}, "atoms_at_the_interface": {"lower Cu": {"Cu": {"atoms": 4, "mean_bader_charge_e": -0.19}}, "TaN": {"Ta": {"atoms": 3, "mean_bader_charge_e": 1.08}}}}, "TaN | upper Cu": {"spacing_of_the_two_first_layers_A": 2.3, "their_ranges_of_heights_A": [0.0, 0.04], "pairs_of_the_two_materials": {"N-Cu": {"shortest_A": 3.83}, "Ta-Cu": {"shortest_A": 2.54, "within_3.32_A": {"per_nm2": 54.0, "mean_A": 2.9}}}, "atoms_at_the_interface": {"TaN": {"Ta": {"atoms": 3, "mean_bader_charge_e": 1.08}}, "upper Cu": {"Cu": {"atoms": 4, "mean_bader_charge_e": -0.19}}}}, "the leads' deeper relaxed planes": {"lower Cu": {"Cu": {"atoms": 8, "mean_bader_charge_e": 0.0}}, "upper Cu": {"Cu": {"atoms": 8, "mean_bader_charge_e": 0.0}}}, "net_bader_charge_e_per_nm2": {"lower Cu": -3.6, "TaN": 7.2, "upper Cu": -3.6}}, "notes": ["In r²SCAN, PBEsol and LAK: under 1% of the channels pass, so this is tunnelling, for which the method gives only trends and orders of magnitude.", "r²SCAN found moments of up to 0.3 μB in the lower half, counting the slab's far faces. The other methods' single points lost them, so those moments may be an artefact of r²SCAN."], "structure": {"about": "The relaxed slab. Its first 8 atoms and its next 8 are perfect crystal, which the lower and the upper lead continue.", "cell_A": [[5.0667, 0.0, 0.0], [-2.5333, 4.3879, 0.0], [0.0, 0.0, 49.0]], "atoms_A": [["Cu", 0.0, 2.925, 8.562], ["Cu", 1.267, 0.731, 8.562], ["Cu", 2.533, 2.925, 8.562], ["Cu", 3.8, 0.731, 8.562], ["Cu", -1.267, 3.657, 6.5], ["Cu", 0.0, 1.463, 6.5], ["Cu", 1.267, 3.657, 6.5], ["Cu", 2.533, 1.463, 6.5], ["Cu", -1.269, 2.196, 40.028], ["Cu", -0.002, 0.002, 40.028], ["Cu", 1.264, 2.196, 40.028], ["Cu", 2.531, 0.002, 40.028], ["Cu", -0.002, 1.465, 42.089], ["Cu", -1.269, 3.659, 42.089], ["Cu", 2.531, 1.465, 42.089], ["Cu", 1.264, 3.659, 42.089], ["Cu", 3.888, 0.568, 14.758], ["Cu", 2.536, 2.914, 14.793], ["Cu", 1.352, 0.874, 14.75], ["Cu", -0.175, 2.908, 14.753], ["Cu", 2.575, 1.455, 12.677], ["Cu", 1.251, 3.604, 12.679], ["Cu", 0.0, 1.448, 12.685], ["Cu", -1.293, 3.675, 12.677], ["Cu", 1.269, 2.178, 10.615], ["Cu", 0.001, 4.381, 10.619], ["Cu", -1.262, 2.193, 10.615], ["Cu", 2.525, 4.381, 10.615], ["Ta", -1.704, 4.367, 17.066], ["Ta", 3.364, 1.487, 17.067], ["Ta", 0.87, 2.928, 17.066], ["N", 1.685, 1.46, 18.536], ["N", -0.839, 2.928, 18.537], ["N", 4.218, 0.007, 18.537], ["Ta", 0.843, 0.003, 19.959], ["Ta", 3.376, 1.465, 19.959], ["Ta", 0.842, 2.927, 19.959], ["N", 1.687, 1.464, 21.407], ["N", -0.846, 2.927, 21.407], ["N", 4.221, 0.002, 21.407], ["Ta", 0.843, 0.002, 22.85], ["Ta", 3.376, 1.465, 22.85], ["Ta", 0.843, 2.927, 22.85], ["N", 1.688, 1.465, 24.294], ["N", -0.846, 2.927, 24.294], ["N", 4.221, 0.002, 24.294], ["Ta", 0.843, 0.002, 25.738], ["Ta", 3.376, 1.465, 25.738], ["Ta", 0.843, 2.927, 25.738], ["N", 1.687, 1.465, 27.182], ["N", -0.846, 2.927, 27.182], ["N", 4.221, 0.002, 27.182], ["Ta", 0.842, 0.002, 28.63], ["Ta", 3.376, 1.465, 28.629], ["Ta", 0.843, 2.927, 28.63], ["N", 1.685, 1.469, 30.053], ["N", -0.849, 2.922, 30.052], ["N", 4.227, 0.002, 30.052], ["Ta", 0.87, 0.002, 31.524], ["Ta", 3.364, 1.442, 31.522], ["Ta", 0.829, 2.95, 31.524], ["Cu", 2.535, 0.016, 33.797], ["Cu", 1.351, 2.056, 33.839], ["Cu", 4.891, 0.022, 33.836], ["Cu", -1.179, 2.362, 33.831], ["Cu", 1.239, 3.642, 35.912], ["Cu", 2.574, 1.474, 35.912], ["Cu", -1.283, 3.713, 35.911], ["Cu", -0.002, 1.481, 35.904], ["Cu", 2.533, 2.936, 37.97], ["Cu", 3.803, 0.735, 37.975], ["Cu", -0.01, 2.935, 37.974], ["Cu", 1.268, 0.75, 37.975]]}, "run_times": ["r²SCAN relaxation of a bulk crystal, in our DFT code, 2 runs (1 to 2 atoms): 4 to 8 s each on 8 vCPUs (AMD EPYC).", "r²SCAN relaxation of the bulk crystals on their common plane lattice, in our DFT code (1 atoms): 34 s on 8 vCPUs (AMD EPYC).", "search for the stack's forms with the learned potentials PET-MAD-XS and PET-MAD, 2 runs (73 atoms): 265 to 319 s each on 16 vCPUs (AMD EPYC, Intel Xeon).", "r²SCAN relaxation of the stack, in our DFT code, 4 runs (73 atoms): 30 to 44 s each on one H200.", "r²SCAN single point, in our DFT code (73 atoms): 58 s on one H100.", "r²SCAN single point, in our DFT code, 2 runs (53 to 73 atoms): 70 to 102 s each on one H200.", "r²SCAN relaxation of one of the parted halves, in our DFT code (53 atoms): 17 s on one H200.", "PBEsol relaxation of a bulk crystal, in our DFT code (1 atoms): 6 s on 8 vCPUs (AMD EPYC).", "PBEsol single point, in our DFT code, 2 runs (53 to 73 atoms): 29 to 44 s each on one H200.", "RPBE relaxation of a bulk crystal, in our DFT code (1 atoms): 6 s on 8 vCPUs (AMD EPYC).", "RPBE single point, in our DFT code, 2 runs (53 to 73 atoms): 23 to 39 s each on one H200.", "r²SCAN relaxation of one of the parted halves, in our DFT code (20 atoms): 34 s on 16 vCPUs (AMD EPYC).", "r²SCAN single point, in our DFT code (20 atoms): 315 s on 16 vCPUs (AMD EPYC).", "PBEsol single point, in our DFT code (20 atoms): 131 s on 16 vCPUs (AMD EPYC).", "RPBE single point, in our DFT code (20 atoms): 142 s on 16 vCPUs (AMD EPYC).", "r²SCAN transmission in our DFT code, 4 runs (113 atoms): 51 to 464 s each on one H200.", "PBEsol transmission in our DFT code, 2 runs (113 atoms): 53 to 232 s each on one H200.", "LAK transmission in our DFT code, 2 runs (113 atoms): 62 to 599 s each on one H200."]}